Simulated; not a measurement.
{"formula": "CrVO4", "space_group": "C2/m", "property": "relaxed structure and formation energy", "method": {"name": "r²SCAN+U (U = 1 eV on Cr and 1 eV on V)", "program": "dft", "known_error": "On oxides and halides with a U in our tests, it missed measured formation enthalpies by 0.03 eV per atom and volumes by 1% on average. Its competing phases and elements may have used any of our builds. Put on one zero, their energies agreed within 0.13 meV per atom in nine of ten, but about one magnetic run in fifty ended in another state."}, "notes": ["A learned potential took the relaxation's first steps, and DFT finished it. No distortion of lower symmetry was looked for, except any that an order of spins or orbitals brings, so the crystal may be unstable against one.", "The hull is built from a list of measured and predicted phases of these elements, in the same method. Most of those were relaxed by a learned potential and then loosely by DFT, which in a few left the potential's cell as it was.", "The energies of the metals with a U, and of O₂, F₂ and Cl₂, each have a shift that is fitted to measured formation enthalpies.", "A label such as Cr1 counts that element's sites, in the structure's order.", "The formation energy is relative to Cr's fitted energy, V's fitted energy and O₂'s fitted energy.", "A real form can lie above another if it is made at high pressure or temperature. DFT can also misrank two forms, as r²SCAN puts rutile above anatase, and hcp Co above bcc.", "Its gap is called direct or indirect in the zone of the magnetic cell, which is twice as large as the crystal's primitive cell and folds its bands.", "In our tests on oxides, the gap in r²SCAN with a U missed measured ones by 0.5 eV on average, and was about as often too wide as too narrow.", "r²SCAN+U can choose the wrong magnetic order, or give one to a crystal that really has none."], "values": {"formation_energy_eV_per_atom": -2.355, "energy_above_hull_meV_per_atom": 12, "band_gap_eV": 2.41, "gap_is_direct": false, "least_direct_gap_eV": 2.43, "density_g_per_cm3": 3.93, "volume_Å3_per_atom": 11.76, "magnetic_order": "antiferromagnetic", "kind_of_order_is_decided_in_this_method": true, "net_moment_μB_per_formula_unit": 0.0, "dimensions_of_bonding": 3, "is_polar": false, "nearest_neighbours_Å": {"V–O": 1.66, "Cr–O": 1.91}, "neighbours": {"Cr1 and Cr2": "6 O at 1.91 to 2.06 Å [CrO₆ octahedron, angles 79 to 99°]", "V1 and V2": "4 O at 1.66 to 1.86 Å [VO₄ tetrahedron, uneven bonds, angles 104 to 122°]", "O1": "1 V at 1.86 Å and 3 Cr at 2.06 Å", "O2, O4 and O5": "1 V at 1.66 to 1.69 Å and 1 Cr at 1.91 to 1.94 Å (V–O–Cr 159 to 162°)", "O3": "1 V at 1.79 Å and 2 Cr at 1.97 and 2.00 Å"}, "shortest_distances_of_other_pairs_Å": {"Cr–Cr": 3.09, "Cr–V": 3.31, "V–V": 3.9}, "lowest_mixture_of_other_formulas": [{"formula": "Cr2V4O13", "space_group": "P2_1/c", "share_of_atoms": 0.792, "formation_energy_eV_per_atom": -2.358, "structure_is_from": "the Materials Project"}, {"formula": "Cr2O3", "space_group": "R-3c", "share_of_atoms": 0.208, "formation_energy_eV_per_atom": -2.375, "structure_is_from": "the Materials Project"}], "energy_above_that_mixture_meV_per_atom": 7}, "measured": ["Measured at 293 K: a = 9.765 Å, b = 8.818 Å, c = 6.822 Å and β = 107.62° (Touboul et al., European Journal of Solid State and Inorganic Chemistry 32, 577, 1995; COD 6000684). The relaxed volume is 0.8% larger. In the measured cell, the relaxed fractional coordinates put every atom within 0.05 Å of its measured place.", "Measured on CrVO4 (phase II): band gap 2.6 eV.", "Measured: volume 11.66 Å³/atom (293 K, diffraction)."], "structure": {"cell": {"a": 9.802, "b": 8.846, "c": 6.821, "beta": 107.36}, "sites": [["Cr", "4g", 0, 0.1796, 0], ["Cr", "4i", 0.2024, 0, 0.3575], ["V", "4h", 0, 0.2514, 0.5], ["V", "4i", 0.2743, 0, 0.8986], ["O", "4i", 0.1395, 0, 0.0408], ["O", "4i", 0.2069, 0, 0.6401], ["O", "8j", 0.0456, 0.153, 0.2996], ["O", "8j", 0.1347, 0.3402, 0.0274], ["O", "8j", 0.1447, 0.3535, 0.6107]], "relaxed_in": "r²SCAN+U (U = 1 eV on Cr and 1 eV on V)", "before_relaxation": {"source": "a measured one from the Crystallography Open Database", "space_group": "C2/m", "cell": {"a": 9.765, "b": 8.818, "c": 6.822, "beta": 107.62}, "sites": [["Cr", "4g", 0, 0.1782, 0], ["Cr", "4i", 0.2003, 0, 0.3548], ["V", "4h", 0, 0.2519, 0.5], ["V", "4i", 0.2741, 0, 0.8966], ["O", "4i", 0.141, 0, 0.043], ["O", "4i", 0.202, 0, 0.638], ["O", "8j", 0.048, 0.155, 0.298], ["O", "8j", 0.135, 0.342, 0.025], ["O", "8j", 0.144, 0.351, 0.612]]}}, "notes_on_the_results": {"notes": ["Through its 6 O, Cr1 shares edges with 3 Cr, and corners with 6 V. Through its 6 O, Cr2 shares edges with 2 Cr, and corners with 6 V. Through its 4 O, each V shares corners with 6 Cr.", "The crystal lies 12 meV per atom above another structure of this formula, a measured one (COD 1537316) in space group Cmcm. That structure has a formation energy of −2.367 eV per atom and 11.5 Å³ per atom, and is listed with 12 atoms in its primitive cell. On its own mesh of k-points, that structure's gap is 2.5 eV in r²SCAN+U (a full calculation may find another magnetic order, and a gap that differs by about 1 eV).", "The relaxed crystal is itself among the listed phases, one from the Materials Project, and the Materials Project or the COD lists a sample in its space group.", "Occupations of the d shells' natural orbitals, out of 1 for each spin, with U = 1 eV on Cr and 1 eV on V: Cr1, majority 0.97, 0.96 × 2, 0.30 × 2 and minority 0.23 × 2, 0.10, 0.09, 0.08; Cr2, majority 0.97, 0.96 × 2, 0.30, 0.29 and minority 0.24, 0.23, 0.10, 0.09 × 2; V1, 0.35 × 2, 0.32, 0.31, 0.28 in both spins; V2, majority 0.36, 0.35, 0.33, 0.32, 0.30 and minority 0.35, 0.34, 0.30, 0.29 × 2."]}, "run_times": {"relaxation_and_ground_state": ["The learned potential PET-OMat, first guess at the structure, which DFT may not use (24 atoms): 9 s on 4 vCPUs (AMD EPYC).", "r²SCAN+U single point, 31 runs (spin-polarised): from 7 s (24 atoms, 45 k-points, light settings) to 35 s (24 atoms, 144 k-points) on 16 vCPUs (AMD EPYC), summing to 7.5 min.", "r²SCAN+U single point (24 atoms, 45 k-points, light settings): 14 s on 4 vCPUs (AMD EPYC).", "r²SCAN+U relaxation (24 atoms, 45 k-points, spin-polarised, 6 steps): 13 s on 16 vCPUs (AMD EPYC).", "r²SCAN+U single point with band energies, 2 runs (48 atoms, 72 k-points, spin-polarised): 58 s (bands at 24 k-points) and 77 s (bands at 51 k-points) on 16 vCPUs (AMD EPYC).", "Together these used 2.7 vCPU-hours."]}}